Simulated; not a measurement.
{"formula": "Na3PrTb2Te6", "space_group": "C2/m", "property": "effective masses", "method": {"name": "r²SCAN+rVV10 without spin–orbit coupling or phonons, as the bare bands' conductivity masses, averaged over each edge's carriers at 300 K", "program": "Our DFT code and BoltzTraP2 26.3.1", "known_error": "We have no test with 4f electrons in the core, and in our tests against HSE06 with spin–orbit coupling, r²SCAN's mean masses were 8% off for the electrons of 12 semiconductors and 13% off for the holes of nine, which were mostly too light."}, "notes": ["A carrier's mass is the harmonic mean over directions.", "The distance to the next band is the least at one k-point, among the states within 0.1 eV of the edge.", "Spin–orbit coupling on its heavy atoms can change the masses markedly.", "Real 4f levels, which are left out, can lie within the gap, and then take the place of a band edge.", "Coordinates of k are in the reciprocal axes of the conventional cell.", "The remaining notes are on the crystal's structure and ground state.", "Pr and Tb are calculated as trivalent, with their 4f electrons held in the core, so those moments and levels are left out. Their PAW files are pslibrary's, regenerated with an added f projector that was set by agreement with VASP.", "The gap in r²SCAN+rVV10 is typically 20 to 30% too narrow, by our tests.", "With spin–orbit coupling a gap in r²SCAN+rVV10 is usually too narrow, so it needn't be nearer the real one than the gap without.", "The ground state's values with spin–orbit coupling are our DFT code's without it, plus the changes that VASP finds in r²SCAN, since our DFT code can't add it with our PAW files that hold 4f electrons in the core."], "caution": "The crystal's structure or ground state is in some doubt; see the notes after the results.", "structure": {"cell": {"a": 7.71, "b": 13.359, "c": 7.864, "beta": 109.1}, "sites": [["Na", "2a", 0, 0, 0], ["Na", "4g", 0, 0.3363, 0], ["Pr", "2d", 0, 0.5, 0.5], ["Tb", "4h", 0, 0.1671, 0.5], ["Te", "4i", 0.2376, 0, 0.7389], ["Te", "8j", 0.2508, 0.3291, 0.7392]], "relaxed_in": "r²SCAN+rVV10", "starting_structure": "a calculated one from the Alexandria database"}, "values": {"electron_mass_mₑ": 0.45, "electron_masses_by_direction_mₑ": {"along a": 0.4, "along b": 0.4, "normal to the ab plane": 0.59}, "electron_density_of_states_mass_mₑ": 1.2, "effective_density_of_conduction_states_at_300_K_per_cm3": 3.3e+19, "conduction_bottom_at": "zone-boundary point k = (0.5, 0.5, −0.5)", "distance_to_the_next_conduction_band_eV": 0.27, "hole_mass_mₑ": 0.56, "hole_masses_by_direction_mₑ": {"along a": 0.41, "along b": 0.41, "normal to the ab plane": 2.0}, "hole_density_of_states_mass_mₑ": 1.0, "effective_density_of_valence_states_at_300_K_per_cm3": 2.6e+19, "valence_top_at": "Γ", "distance_to_the_next_valence_band_eV": 0.0}, "ground_state": {"method": "r²SCAN+rVV10", "program": "our DFT code", "energy_above_hull_meV_per_atom": 2, "magnetic_order_without_4f_moments": "none"}, "notes_on_the_results": {"notes": ["Two bands meet at the valence top, to within 5 meV.", "The remaining notes are on the crystal's structure and ground state.", "The ground state's band edges weren't searched for again with spin–orbit coupling, so its gap with that may be too wide."]}, "run_times": {"this_property": ["Our DFT code, r²SCAN+rVV10 single point with band energies, 6 runs (12 atoms, 3×3×3 k-mesh): from 8 s (bands at 46 k-points) to 29 s (bands at 320 k-points) on 16 vCPUs, summing to 1.7 min.", "BoltzTraP2, band interpolation and Boltzmann transport (12 atoms, 6 bands, 806 irreducible k-points): 24 s on 4 vCPUs (AMD EPYC).", "Together these used 28 vCPU-minutes."]}}